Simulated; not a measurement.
{"formula": "Sr2TaMoO6", "space_group": "I4/m", "property": "infrared spectrum", "method": {"name": "r²SCAN+U (U = 2.7 eV on Mo), from the harmonic vibrations at Γ and the Born charges, with those charges from Berry phases, and with the electronic permittivity in HSE06", "program": "dft", "known_error": "In our tests of r²SCAN on 200 measured infrared and Raman lines of 41 crystals, half of the frequencies were within 1.6% and nine in ten within 7%, soft ones worst, but no intensity was compared with a measurement; none of those tests was on a magnet."}, "notes": ["In our tests HSE06's electronic permittivity was 5% below the measured one in MnO, and 7 to 25% below PBEsol+U's in four oxides.", "By symmetry, the optical modes are 3Ag + 3Bg + 3Eg, seen in Raman spectra alone; 4Au + 5Eu, seen in infrared spectra alone; and Bu, seen in neither.", "Only a few kinds of bond are examined in naming a mode's motion, so it may also stretch others.", "An imaginary frequency means that in r²SCAN+U the crystal would distort along that vibration.", "The lines are at their harmonic, transverse frequencies, and a negative one is imaginary. Stability away from Γ wasn't calculated. Intensities are areas, averaged over directions and for a mole of the formula as it's written. A relative one has the largest as 100, and is null where symmetry forbids the line. Brackets give the direction of the field that is absorbed. Only the main shares of the kinetic energy are given.", "The values leave out spin–orbit coupling.", "The remaining notes are on the crystal's structure and ground state.", "The gap in r²SCAN+U may be too narrow, but a U on Mo or W can also open a gap in a crystal that is really a metal.", "r²SCAN+U can choose the wrong magnetic order, or give one to a crystal that really has none."], "caution": "The crystal's structure or ground state is in some doubt; see the notes after the results.", "values": {"infrared_active_lines": 9, "strongest_line_cm-1": null, "as_calculated_for_the_unstable_structure": {"strongest_line_cm-1": 565, "its_intensity_km_per_mol": 4065, "total_intensity_km_per_mol": 11810, "highest_polar_longitudinal_frequency_cm-1": 748, "lines": [{"frequency_cm-1": -53, "symmetry": "Eg", "relative_intensity": null, "raman_active": true, "kinetic_energy": "O 89%"}, {"frequency_cm-1": 120, "symmetry": "Eu (⊥ c)", "relative_intensity": 14, "raman_active": false, "kinetic_energy": "Sr 67%"}, {"frequency_cm-1": 135, "symmetry": "Eg", "relative_intensity": null, "raman_active": true, "kinetic_energy": "Sr 88%"}, {"frequency_cm-1": 142, "symmetry": "Bg", "relative_intensity": null, "raman_active": true, "kinetic_energy": "Sr 100%"}, {"frequency_cm-1": 150, "symmetry": "Au (∥ c)", "relative_intensity": 5, "raman_active": false, "kinetic_energy": "Sr 68%, Ta 17%"}, {"frequency_cm-1": 220, "symmetry": "Ag", "relative_intensity": null, "raman_active": true, "kinetic_energy": "O 100%"}, {"frequency_cm-1": 252, "symmetry": "Eu (⊥ c)", "relative_intensity": 12, "raman_active": false, "kinetic_energy": "O 56%, Mo 26%, Ta 18%"}, {"frequency_cm-1": 266, "symmetry": "Eu (⊥ c)", "relative_intensity": 16, "raman_active": false, "kinetic_energy": "O 58%, Ta 31%"}, {"frequency_cm-1": 267, "symmetry": "Au (∥ c)", "relative_intensity": 7, "raman_active": false, "kinetic_energy": "Mo 46%, Ta 46%"}, {"frequency_cm-1": 301, "symmetry": "Bu", "relative_intensity": null, "raman_active": false, "kinetic_energy": "O 100%"}, {"frequency_cm-1": 314, "symmetry": "Eu (⊥ c)", "relative_intensity": 50, "raman_active": false, "kinetic_energy": "O 60%, Mo 36%"}, {"frequency_cm-1": 324, "symmetry": "Au (∥ c)", "relative_intensity": 35, "raman_active": false, "kinetic_energy": "O 71%, Mo 26%"}, {"frequency_cm-1": 397, "symmetry": "Eg", "relative_intensity": null, "raman_active": true, "kinetic_energy": "O 99%"}, {"frequency_cm-1": 405, "symmetry": "Bg", "relative_intensity": null, "raman_active": true, "kinetic_energy": "O 100%"}, {"frequency_cm-1": 565, "symmetry": "Eu (⊥ c)", "relative_intensity": 100, "raman_active": false, "kinetic_energy": "O 97%", "motion": "stretches Ta–O and Mo–O"}, {"frequency_cm-1": 585, "symmetry": "Au (∥ c)", "relative_intensity": 52, "raman_active": false, "kinetic_energy": "O 96%", "motion": "stretches Mo–O and Ta–O"}, {"frequency_cm-1": 658, "symmetry": "Bg", "relative_intensity": null, "raman_active": true, "kinetic_energy": "O 100%", "motion": "stretches Ta–O and Mo–O"}, {"frequency_cm-1": 670, "symmetry": "Ag", "relative_intensity": null, "raman_active": true, "kinetic_energy": "O 100%", "motion": "stretches Ta–O and Mo–O"}, {"frequency_cm-1": 834, "symmetry": "Ag", "relative_intensity": null, "raman_active": true, "kinetic_energy": "O 100%", "motion": "stretches Ta–O and Mo–O"}]}}, "structure": {"cell": {"a": 5.674, "c": 8.161}, "sites": [["Sr", "4d", 0, 0.5, 0.25], ["Ta", "2a", 0, 0, 0], ["Mo", "2b", 0, 0, 0.5], ["O", "4e", 0, 0, 0.2428], ["O", "8h", 0.194, 0.2902, 0]], "relaxed_in": "r²SCAN+U (U = 2.7 eV on Mo)", "starting_structure": "a calculated one, made by putting other elements into a structure from the Materials Project or the Crystallography Open Database and relaxing it with the learned potential PET-OMat"}, "ground_state": {"method": "r²SCAN+U", "program": "dft", "energy_above_hull_meV_per_atom": 0, "magnetic_order": "antiferromagnetic"}, "notes_on_the_results": {"notes": ["No line or strength counts as a value, since the structure is unstable.", "The Born charges, as means over directions and each element's atoms, are 2.58 for Sr, 7.35 for Ta, 3.50 for Mo and −2.67 for O. A line's dipole needn't follow from the mean Born charges, since their principal values run from −4.76 to −1.60 for O.", "The remaining notes are on the crystal's structure and ground state.", "The lowest calculated mixture of competing phases rests on the fitted energy of Mo, with which that metal's compounds are usually off by 0.1 eV for each of its atoms, and seldom by over 0.3. Alloys and other metal-rich compounds of Mo are left out in r²SCAN+U, and one of them might lower the mixture."]}, "run_times": {"this_property": ["r²SCAN+U finite-difference Γ-point phonons with their ground state (20 atoms, 64 k-points, spin-polarised): 1.7 min on 16 vCPUs (AMD EPYC).", "r²SCAN+U single point with Berry-phase polarisation, 14 runs (20 atoms, 100 k-points, spin-polarised): 9 to 37 s each on 16 vCPUs, summing to 5.4 min.", "HSE06 single point (20 atoms, 3×3×3 k-mesh, spin-polarised): 20 s on 16 vCPUs (AMD EPYC).", "HSE06 DFPT permittivity and Born charges with their ground state (20 atoms, 3×3×3 k-mesh, further k-points of its own for the field's response, spin-polarised): 2.7 min on 32 vCPUs (AMD EPYC).", "Together these used 3.4 vCPU-hours."]}}